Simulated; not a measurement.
{"formula": "Ni3Pb2S2", "space_group": "R-3m", "property": "surface energy and work function", "of": {"face": "(0 0 0 1)", "termination": "half a plane of Pb, with S at 0.83 Å beneath it as cut"}, "method": {"name": "r²SCAN on a slab", "program": "dft", "known_error": "In our r²SCAN tests, work functions were 0.2 eV too low on average and up to 0.7 (37 faces of 16 crystals), and five elements' mean surface energies within 21% of measurement; compounds' are untested."}, "notes": ["The slab has no spin, so any moment that Ni would take up at the face is left out.", "The surface stress is rough: in our test on one face of a metal, it went from 0.8 to 1.9 N/m with the mesh and the thickness.", "The cut leaves half of one plane on each side, and a face that ends in a whole plane can have very different values.", "The slab is bare and stoichiometric. A learned potential (PET-OMat) chose its cut and starting positions, from which r²SCAN relaxed it. A reconstruction may have been missed, and no other thickness was tried.", "The values leave out spin–orbit coupling."], "caution": "The crystal's structure or ground state is in some doubt; see the notes after the results.", "structure": {"cell": {"a": 5.635, "c": 13.581}, "sites": [["Ni", "9d", 0.5, 0, 0.5], ["Pb", "3a", 0, 0, 0], ["Pb", "3b", 0, 0, 0.5], ["S", "6c", 0, 0, 0.2721]], "relaxed_in": "r²SCAN", "starting_structure": "a measured one from the Crystallography Open Database", "slab": {"atoms": 42, "thickness_A": 13.6, "surface_cell": {"a": 5.64, "b": 9.76, "gamma": 90.0}}}, "values": {"surface_energy_J_per_m2": 0.42, "work_function_eV": 4.39, "tensile_surface_stress_averaged_over_directions_N_per_m": 1.1, "outer_atoms_move_out_from_slab_middle_A": {"Pb": -0.11}}, "ground_state": {"method": "r²SCAN", "program": "dft", "energy_above_hull_meV_per_atom": 4, "magnetic_order": "none"}, "notes_on_the_results": {"notes": ["The cut breaks 10.9 Ni–Pb (2.79 Å) and 7.3 Pb–S (3.10 Å) bonds per nm², besides 10.9 Pb–S (3.36 Å) contacts, for the two new faces together.", "Another cut of this face gives 0.45 J/m², as the mean of its two sides.", "The remaining notes are on the crystal's structure and ground state.", "Learned potentials relaxed some other structures of this formula and put them higher, and DFT didn't calculate them, so one may still be lower."]}, "run_times": {"this_property": ["The learned potential PET-OMat, first guess at the structure, which DFT may not use (7 atoms): 8 s on 4 vCPUs (AMD EPYC).", "The learned potential PET-OMat, screening and relaxations of candidate slabs, 3 runs (at most 112 atoms): from 56 s (1 face) to 5.0 min (12 faces) on 16 vCPUs, summing to 6.9 min.", "r²SCAN relaxation in a fixed cell, 5 runs (cell with vacuum): from 16 s (21 atoms, 49 k-points, 4 steps) to 2.9 min (56 atoms, 28 k-points, 6 steps) on 16 vCPUs (AMD EPYC), summing to 5.6 min.", "r²SCAN single point, 8 runs: from 11 s (21 atoms, 100 k-points, cell with vacuum) to 82 s (56 atoms, 50 k-points, cell with vacuum) on 16 vCPUs (AMD EPYC), summing to 6.5 min.", "r²SCAN single point, 2 runs (7 atoms): 37 s (1,500 k-points) and 77 s (1,700 k-points) on 4 vCPUs (AMD EPYC).", "Together these used 5.2 vCPU-hours.", "These runs were for 5 cuts of its faces together."]}}